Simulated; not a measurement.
{"formula": "MgCdSnO4", "space_group": "Imma", "property": "spin–orbit splittings at the band edges", "method": {"name": "r²SCAN with spin–orbit coupling", "program": "dft", "known_error": "In our tests on 11 semiconductors with no atom heavier than tellurium, r²SCAN's split-off energies were typically 5% under the measured ones (in Carrier and Wei, arXiv:cond-mat/0403409), while its gaps are usually too narrow, and its spin splittings have had only one test against measurement (Sakano et al., arXiv:1205.3005)."}, "notes": ["The bands, and so the gap, were made self-consistent with spin–orbit coupling, with no atom moved.", "The crystal has an inversion, which with time reversal keeps every level twofold, so no band's spins are split.", "Coordinates of k are in the reciprocal axes of the conventional cell.", "The remaining notes are on the crystal's structure and ground state.", "The gap of an oxide of Zn, Cd, In or tetravalent Sn in r²SCAN is often half the real one."], "values": {"r²SCAN_gap_without_the_coupling_eV": 2.23, "r²SCAN_gap_with_the_coupling_eV": 2.23, "valence_top_at": "near k = (0.29, 0, 0)", "conduction_bottom_at": "Γ", "valence_spin_splitting_meV": 0, "valence_spin_splitting_coefficient_α_eV_Å": 0, "conduction_spin_splitting_meV": 0, "conduction_spin_splitting_coefficient_α_eV_Å": 0}, "structure": {"cell": {"a": 6.232, "b": 6.388, "c": 8.918}, "sites": [["Mg", "4c", 0.25, 0.25, 0.25], ["Cd", "4e", 0, 0.25, 0.6409], ["Sn", "4a", 0, 0, 0], ["O", "8h", 0, 0.0324, 0.227], ["O", "8i", 0.2204, 0.25, 0.0088]], "relaxed_in": "r²SCAN", "starting_structure": "a guess, made by putting other elements into another crystal's structure, and relaxing or resizing it with learned potentials"}, "ground_state": {"method": "r²SCAN", "program": "dft", "energy_above_hull_meV_per_atom": 0, "magnetic_order": "none"}, "notes_on_the_results": {"notes": ["Without the coupling, neither edge is a threefold level that lies clear of the other bands, so no split-off energy is given."]}, "run_times": {"this_property": ["r²SCAN+SOC single point with band energies (14 atoms, 4×4×4 k-mesh, with a search for the band edges over many further k-points): 9 s on 16 vCPUs (AMD EPYC)."]}}